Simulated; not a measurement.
{"formula": "Cs3GaO3", "space_group": "C2/m", "property": "band gap", "method": {"name": "HSE06, without phonons or spin–orbit coupling, but for the values that name the coupling", "program": "dft", "known_error": "In our tests on crystals other than halides to which it gave 4 to 6 eV, HSE06 missed 14 measured band gaps by 0.4 eV on average, nearly always too narrow, and 28 edges of absorption by as much, either way."}, "values": {"band_gap_eV": 4.26, "gap_type": "direct", "valence_top_at": "Γ", "conduction_bottom_at": "Γ", "least_direct_gap_eV": 4.26, "band_gap_with_spin_orbit_eV": 4.26}, "structure": {"cell": {"a": 7.685, "b": 12.134, "c": 7.286, "beta": 105.73}, "sites": [["Cs", "4g", 0, 0.2035, 0], ["Cs", "4h", 0, 0.2591, 0.5], ["Cs", "4i", 0.3722, 0, 0.1629], ["Ga", "4i", 0.1553, 0, 0.6519], ["O", "4i", 0.1017, 0, 0.3767], ["O", "8j", 0.2294, 0.3748, 0.2315]], "relaxed_in": "r²SCAN", "starting_structure": "a calculated one from the Materials Project"}, "ground_state": {"method": "r²SCAN", "program": "dft", "energy_above_hull_meV_per_atom": 0, "band_gap_eV": 3.45, "magnetic_order": "none"}, "notes_on_the_results": {"notes": ["Spin–orbit coupling doesn't change the gap in r²SCAN on this structure, and so is taken not to change HSE06's."]}, "run_times": {"this_property": ["HSE06 single point with band energies (14 atoms, 18 k-points, bands at 4 k-points): 21 s on 16 vCPUs (Intel Xeon).", "r²SCAN+SOC single point with band energies (14 atoms, 30 k-points, with a search for the band edges over many further k-points): 27 s on 16 vCPUs (Intel Xeon).", "Together these used 13 vCPU-minutes.", "Of these, the runs added for a study of the band edges with spin–orbit coupling (methods run: r²SCAN+SOC) used 7.2 vCPU-minutes.", "A calculation may also rest on runs that weren't added for it."]}}